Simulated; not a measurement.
{"formula": "La5CrPb3", "space_group": "P-62m", "property": "Bader charges", "method": {"name": "r²SCAN, with Bader's analysis of the density", "program": "our DFT code", "known_error": "In our tests on over 100 crystals, our DFT code's and VASP's mean charges of an element differed by 0.01 e in the median, and by about 0.3 e at most, in perchlorates, where our DFT code's match a calculation with all the electrons."}, "notes": ["Sites are numbered by element in the order of the structure's list, and are given only where an element's atoms differ by 0.05 e or more.", "A Bader charge is not an oxidation state: in a salt it's usually smaller, and in an alloy it also counts how the atoms share the space.", "Our own script averages the atoms' charges, and gives any maximum of the density on a bond between two like atoms of a non-metal or metalloid to those atoms.", "Electrons between the atoms, as in an electride, count as an atom's unless the density has a maximum there.", "The values leave out spin–orbit coupling.", "The remaining notes are on the crystal's structure and ground state.", "r²SCAN puts the magnetic metals Cr, Fe and Co too low in energy beside many of their compounds, so one that has been made can seem unstable, most of all where that element is among its competing phases.", "r²SCAN can give a metal moments that are too large, or that the real one lacks, and can choose the wrong order."], "values": {"mean_charges_e": {"La": 1.17, "Cr": -0.63, "Pb": -1.74}, "charges_of_unlike_sites_e": {"La1": 1.29, "La2": 1.23, "La3": 1.02, "Pb1": -1.79, "Pb2": -1.68}, "mean_basin_volumes_Å3": {"La": 27.2, "Cr": 27.5, "Pb": 43.1}}, "structure": {"cell": {"a": 9.848, "c": 6.972}, "sites": [["La", "3f", 0.258, 0, 0], ["La", "3g", 0.705, 0, 0.5], ["La", "4h", "1/3", "2/3", 0.2332], ["Cr", "2e", 0, 0, 0.3142], ["Pb", "3f", 0.6149, 0, 0], ["Pb", "3g", 0.3618, 0, 0.5]], "relaxed_in": "r²SCAN", "starting_structure": "a calculated one from the Materials Project"}, "ground_state": {"method": "r²SCAN", "program": "our DFT code", "energy_above_hull_meV_per_atom": 135, "magnetic_order": "antiferromagnetic"}, "notes_on_the_results": {"notes": ["The remaining notes are on the crystal's structure and ground state.", "The crystal's relaxation began in space group P6_3/mcm with 18 atoms in the primitive cell, and didn't keep that symmetry.", "Against the structure on which the magnetic orders were first compared, the lowest one's relaxation shifts atoms by up to 0.44 Å."]}, "run_times": {"this_property": ["Our DFT code, r²SCAN single point with Bader charges (36 atoms, 100 k-points, spin-polarised): 3.1 min on 16 vCPUs (AMD EPYC)."]}}